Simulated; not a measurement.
{"formula": "LaY2Mg", "space_group": "P4/mmm", "property": "plasma frequency and Fermi velocity", "method": {"name": "r²SCAN", "program": "The DFT code and BoltzTraP2 26.3.1", "known_error": "In our tests on 28 metals, its plasma frequencies missed the measured ones by 13% in the median and were mostly too high, most of all in the magnets Fe and FeSn, at 1.7 and 2.6 times the measured."}, "notes": ["BoltzTraP2 interpolated the bands from 98 irreducible k-points. The sums over the Fermi surface are at 300 K, without spin–orbit coupling. The plasma frequency is Drude's, unscreened. All electrons are taken to have one mean free path λ, which isn't calculated. Correlations that make electrons heavier are left out.", "These are the figures of the magnetic order that is given, and can change much with that order.", "The remaining notes are on the crystal's structure and ground state.", "r²SCAN can give a metal moments that are too large, or that the real one lacks, and can choose the wrong order."], "structure": {"cell": {"a": 3.818, "c": 8.774}, "sites": [["La", "1a", 0, 0, 0], ["Y", "2h", 0.5, 0.5, 0.2818], ["Mg", "1b", 0, 0, 0.5]], "relaxed_in": "r²SCAN", "starting_structure": "a calculated one from the Alexandria database"}, "values": {"plasma_frequency_eV": 3.06, "rms_fermi_velocity_1e5_m_per_s": 3.7, "resistivity_times_mean_free_path_1e-16_ohm_m2": 20.8, "lowest_plasma_frequency_eV": 1.11, "highest_plasma_frequency_eV": 3.67, "resistivity_times_mean_free_path_along_best_axis_1e-16_ohm_m2": 14.9, "resistivity_times_mean_free_path_along_worst_axis_1e-16_ohm_m2": 103}, "ground_state": {"method": "r²SCAN", "program": "dft", "energy_above_hull_meV_per_atom": 19, "magnetic_order": "antiferromagnetic"}, "notes_on_the_results": {"notes": ["The plasma frequency is 3.67 eV in the ab plane and 1.11 along c, with a root mean square of 3.06. On their own k-mesh, these sums have 0.84 states per eV and atom at the Fermi level.", "The resistivity times λ is 14.9 × 10⁻¹⁶ Ω m² in the ab plane and 103 along c, with a harmonic mean of 20.8."]}, "run_times": {"this_property": ["r²SCAN single point with band energies, 3 runs (8 atoms, 324 k-points, spin-polarised): from 14 s (bands at 44 k-points) to 29 s (bands at 320 k-points) on 16 vCPUs (AMD EPYC), summing to 59 s.", "BoltzTraP2, band interpolation and Boltzmann transport, 2 runs (8 atoms, 16 bands): 4 s (44 irreducible k-points) and 5 s (98 irreducible k-points) on 4 vCPUs (Intel Xeon).", "Together these used 16 vCPU-minutes."]}}